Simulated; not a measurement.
{"formula": "ZrNbAg2Ge4", "space_group": "P4mm", "property": "relaxed structure and formation energy", "method": {"name": "r²SCAN", "program": "dft", "known_error": "On alloys and other crystals with few anions or none in our tests, it missed measured formation enthalpies by 0.05 eV per atom and volumes by 1.5% on average. Its competing phases and elements may have used any of our builds. Put on one zero, their energies agreed within 0.13 meV per atom in nine of ten, but about one magnetic run in fifty ended in another state."}, "notes": ["A learned potential took the relaxation's first steps, and DFT finished it. No distortion of lower symmetry was looked for, except any that an order of spins or orbitals brings, so the crystal may be unstable against one.", "The hull is built from a list of measured and predicted phases of these elements, in the same method. Most of those were relaxed by a learned potential and then loosely by DFT, which in a few left the potential's cell as it was.", "In our tests the cohesive energies of 22 transition metals missed by 0.4 eV per atom on average, and a compound carries its elements' errors in proportion.", "The states at the Fermi level are averaged over about 0.1 eV.", "A label such as Ge1 counts that element's sites, in the structure's order.", "Our list of phases has no other structure of this formula, so none was compared."], "values": {"formation_energy_eV_per_atom": -0.265, "energy_above_hull_meV_per_atom": 104, "cohesive_energy_eV_per_atom": 4.44, "band_gap_eV": 0.0, "states_at_fermi_level_per_eV_per_atom": 0.24, "unenhanced_sommerfeld_coefficient_mJ_per_K2_per_mol_of_atoms": 0.57, "density_g_per_cm3": 8.22, "volume_Å3_per_atom": 17.42, "magnetic_order": "none", "dimensions_of_bonding": 3, "is_polar": true, "nearest_neighbours_Å": {"Ag–Ag": 2.68, "Ge–Ge": 2.68, "Ag–Ge": 2.74, "Nb–Ge": 2.78, "Zr–Ge": 2.79}, "neighbours": {"Zr": "8 Ge (4 at 2.79 and 4 at 2.89 Å) and 4 Ag at 3.34 Å", "Nb": "8 Ge at 2.78 Å and 4 Ag at 3.32 Å", "Ag": "4 Ag at 2.68 Å, 4 Ge (2 at 2.74 and 2 at 2.75 Å), 2 Nb at 3.32 Å and 2 Zr at 3.34 Å", "Ge1": "4 Ag at 2.74 Å and 4 Nb at 2.78 Å", "Ge2": "4 Ag at 2.75 Å and 4 Zr at 2.79 Å", "Ge3": "4 Ge at 2.68 Å, 2 Nb at 2.78 Å and 2 Zr at 2.89 Å"}, "shortest_distances_of_other_pairs_Å": {"Zr–Zr": 3.79, "Nb–Nb": 3.79}, "lowest_mixture_of_other_formulas": [{"formula": "Zr2Nb3Ge4", "space_group": "Pnma", "share_of_atoms": 0.375, "formation_energy_eV_per_atom": -0.776, "structure_is_from": "the Materials Project"}, {"formula": "Ag", "share_of_atoms": 0.25}, {"formula": "Ge", "share_of_atoms": 0.25}, {"formula": "ZrGe2", "space_group": "Cmcm", "share_of_atoms": 0.125, "formation_energy_eV_per_atom": -0.625, "structure_is_from": "the Materials Project"}], "energy_above_that_mixture_meV_per_atom": 104}, "structure": {"cell": {"a": 3.794, "c": 9.682}, "sites": [["Zr", "1a", 0, 0, 0], ["Nb", "1b", 0.5, 0.5, 0.4354], ["Ag", "2c", 0.5, 0, 0.7162], ["Ge", "1a", 0, 0, 0.5121], ["Ge", "1b", 0.5, 0.5, 0.9224], ["Ge", "2c", 0.5, 0, 0.2256]], "relaxed_in": "r²SCAN", "before_relaxation": {"source": "a calculated one from the Open Quantum Materials Database", "space_group": "P4mm", "cell": {"a": 3.836, "c": 9.637}, "sites": [["Zr", "1a", 0, 0, 0], ["Nb", "1b", 0.5, 0.5, 0.4378], ["Ag", "2c", 0.5, 0, 0.7169], ["Ge", "1a", 0, 0, 0.511], ["Ge", "1b", 0.5, 0.5, 0.9248], ["Ge", "2c", 0.5, 0, 0.2268]]}}, "notes_on_the_results": {"notes": ["The formation energy is relative to ω-Zr (lower in r²SCAN than its usual form), bcc Nb, fcc Ag and diamond Ge.", "No lower state came from starting with parallel or opposed spins."]}, "run_times": {"relaxation_and_ground_state": ["The learned potential PET-MAD, first guess at the structure, which DFT may not use (8 atoms): 12 s on 4 vCPUs (AMD EPYC).", "r²SCAN single point, 8 runs: from 13 s (8 atoms, 256 k-points, light settings) to 60 s (16 atoms, 128 k-points, spin-polarised, light settings) on 4 vCPUs, summing to 3.6 min.", "r²SCAN single point (16 atoms, 128 k-points, spin-polarised, light settings): 11 s on 16 vCPUs (AMD EPYC).", "r²SCAN relaxation (8 atoms, 294 k-points, 6 steps): 35 s on 4 vCPUs (Intel Xeon).", "r²SCAN single point with band energies (8 atoms, 324 k-points, bands at 160 k-points): 16 s on 4 vCPUs (AMD EPYC).", "Together these used 21 vCPU-minutes."]}}